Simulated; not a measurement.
{"formula": "NaLiCuF4", "space_group": "Imma", "property": "a calculation that gave no result", "of": {"calculation": "magnetocrystalline anisotropy", "settings": {"functional": "r2SCAN", "self-consistent": false}}, "method": {"name": "magnetocrystalline anisotropy, for the crystal as relaxed in r²SCAN+U (U = 3 eV on Cu)", "program": "dft"}, "notes": ["The remaining notes are on the crystal's structure and ground state.", "In our tests on five chlorides and bromides, the gap in r²SCAN with a U was up to 1.5 eV too narrow. We have tested no fluoride, whose gap may be several eV too narrow.", "r²SCAN+U can choose the wrong magnetic order, or give one to a crystal that really has none."], "caution": "The crystal's structure or ground state is in some doubt; see the notes after the results.", "structure": {"cell": {"a": 6.756, "b": 6.642, "c": 6.978}, "sites": [["Na", "4e", 0, 0.25, 0.6063], ["Li", "4c", 0.25, 0.25, 0.25], ["Cu", "4a", 0, 0, 0], ["F", "8h", 0, 0.052, 0.2654], ["F", "8i", 0.1927, 0.25, 0.9804]], "relaxed_in": "r²SCAN+U (U = 3 eV on Cu)", "starting_structure": "a calculated one from the Alexandria database"}, "ground_state": {"method": "r²SCAN+U", "program": "dft", "energy_above_hull_meV_per_atom": 43, "magnetic_order": "antiferromagnetic", "kind_of_order_is_decided_in_this_method": false}, "notes_on_the_results": {"notes": ["The anisotropy is not settled, since the spins' response to spin–orbit coupling could not be solved in second variation. Self-consistent runs, which don't need that response, weren't made.", "The remaining notes are on the crystal's structure and ground state.", "The magnetic order is undecided, since the lowest states are too close to rank with confidence.", "The gap depends on the order: in r²SCAN+U and on the same k-points, another state, with a net moment of 1.0 μB per formula unit, has a gap that is 0.42 eV narrower."]}, "run_times": {"this_calculation": ["r²SCAN single point with force-theorem magnetic anisotropy, stopped by an error (28 atoms, 36 k-points, spin-polarised): 26 s on 16 vCPUs (Intel Xeon).", "r²SCAN single point (28 atoms, 36 k-points, spin-polarised): 79 s on 4 vCPUs (Intel Xeon).", "pymatgen, Ewald sums of magnetic dipoles: 1 s on 4 vCPUs (AMD EPYC).", "Together these used 12 vCPU-minutes."]}}